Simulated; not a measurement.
{"formula": "InS", "space_group": "Pnnm", "property": "relaxed structure and formation energy", "method": {"name": "r²SCAN", "program": "dft", "known_error": "On compounds other than oxides and halides in our tests, it missed measured formation enthalpies by 0.06 eV per atom and volumes by 1.6% on average. Its competing phases and elements may have used one too. Put on one zero, their energies agreed within 0.13 meV per atom in nine of ten, but about one magnetic run in fifty ended in another state."}, "notes": ["The hull is built from a list of measured and predicted phases of these elements, in the same method. Most of those were relaxed by a learned potential and then loosely by DFT, which in a few left the potential's cell as it was.", "The formation energy is relative to tetragonal In and orthorhombic S₈.", "The gap in r²SCAN is typically 20 to 30% too narrow, by our tests."], "values": {"formation_energy_eV_per_atom": -0.702, "energy_above_hull_meV_per_atom": 0, "cohesive_energy_eV_per_atom": 3.38, "band_gap_eV": 1.79, "gap_is_direct": false, "least_direct_gap_eV": 2.12, "density_g_per_cm3": 4.91, "volume_Å3_per_atom": 24.85, "magnetic_order": "none", "dimensions_of_bonding": 3, "is_polar": false, "nearest_neighbours_Å": {"In–S": 2.53}, "neighbours": {"In": "3 S (1 at 2.53 and 2 at 2.56 Å) and 1 In at 2.80 Å [InS₃, with angles of 93 and 102°]", "S": "3 In (1 at 2.53 and 2 at 2.56 Å)"}, "lowest_mixture_of_other_formulas": [{"formula": "In6S7", "space_group": "P2_1/m", "share_of_atoms": 0.65, "formation_energy_eV_per_atom": -0.707, "structure_is_from": "the Materials Project"}, {"formula": "In4S3", "space_group": "Pnnm", "share_of_atoms": 0.35, "formation_energy_eV_per_atom": -0.588, "structure_is_by_analogy": true}], "energy_above_that_mixture_meV_per_atom": -37}, "measured": ["Measured at an unlisted temperature: a = 4.443 Å, b = 10.642 Å and c = 3.940 Å (Naturwissenschaften 41, 448, 1954; COD 1540925). The relaxed volume is 6.7% larger. In the measured cell, the relaxed fractional coordinates put every atom within 0.20 Å of its measured place.", "The measured enthalpy of formation is −0.7 eV per atom, at 298 K, taken here to be of the form with space group Pnnm (quoted by Stevanović et al., Physical Review B, 2012).", "The measured band gap is 1.9 eV, an indirect gap, at room temperature, by optical measurements, on a single crystal, taken here to be of the form with space group Pnnm (quoted by Kushwaha et al., arXiv:1309.7485, 2013).", "The measured least direct gap is 2.58 eV, at 10 K, by electroreflectance, on a single crystal (quoted by Kushwaha et al., arXiv:1309.7485, 2013).", "A measured enthalpy of formation is usually for about 298 K, and from the elements in their standard states. It includes zero-point motion and the heat that the compound and its elements take up from 0 K, which a calculated formation energy leaves out.", "A measured gap includes the effects of vibrations and of spin–orbit coupling, which usually narrow it, and an optical one is lower again by the exciton's binding. Where the gap is indirect, a value that isn't said to be direct or indirect may be the lowest direct gap.", "Measured: band gap 2.07 eV (orthorhombic, 4.2 K).", "Measured: band gap 1.9 eV (single crystal, 300 K, optical measurements).", "Measured: band gap 2.07 eV (β, orthorhombic, indirect).", "Measured: density 5.18 g/cm³.", "Measured: density 5.2 g/cm³ (orthorhombic, 298 K).", "Measured: formation enthalpy -138.1 kJ/mol (298.15 K).", "Measured: formation enthalpy -140.6 kJ/mol (298 K).", "Measured: smallest direct gap 2.58 eV (orthorhombic, single crystal, 10 K, optical absorption).", "Measured: volume 23.29 Å³/atom (diffraction)."], "structure": {"cell": {"a": 4.706, "b": 10.657, "c": 3.964}, "sites": [["In", "4g", 0.124, 0.1194, 0], ["S", "4g", 0.042, 0.6552, 0]], "relaxed_in": "r²SCAN", "before_relaxation": {"source": "a calculated one from the Materials Project", "space_group": "P2_1/c", "cell": {"a": 4.086, "b": 11.199, "c": 5.681, "beta": 133.61}, "sites": [["In", "4e", 0.1094, 0.1232, 0.0656], ["S", "4e", 0.0032, 0.6509, 0.9995]]}}, "notes_on_the_results": {"notes": ["DFT reaches this structure both by itself and after a learned potential has taken the relaxation's first steps. No distortion of lower symmetry was looked for, except any that an order of spins or orbitals brings, so the crystal may be unstable against one.", "The crystal's relaxation began in space group P2_1/c with 8 atoms in the primitive cell, and ended within 0.03 Å of the higher symmetry of space group Pnnm.", "Through its 3 S, In shares corners with 6 In (In–S–In 102 to 109°).", "Another structure of this formula, one built by analogy with a form of InSe, in space group P6_3/mmc, lies 5 meV per atom below the crystal, which counts as a tie, and its volume is about 11% larger.", "The relaxed crystal is itself among the listed phases, one from the Materials Project, and the Materials Project or the COD lists a sample in its space group.", "No moments survive from a start with parallel spins.", "The band gap is indirect, from a point near k = (0.34, 0, 0) to a point near k = (0, 0.29, 0). The least direct gap lies at a point near k = (0, 0.27, 0). Here k is in the reciprocal axes of the conventional cell."]}, "run_times": {"relaxation_and_ground_state": ["r²SCAN single point, 3 runs (8 atoms): from 9 s (60 k-points, spin-polarised) to 10 s (56 k-points, spin-polarised) on 4 vCPUs (AMD EPYC), summing to 28 s.", "r²SCAN relaxation, 4 runs (8 atoms): from 7 s (48 k-points, 2 steps) to 14 s (60 k-points, 8 steps) on 4 vCPUs (AMD EPYC), summing to 46 s.", "r²SCAN single point with band energies, 3 runs (8 atoms, 48 k-points): from 6 s (bands at 16 k-points) to 12 s (bands at 86 k-points) on 4 vCPUs (AMD EPYC), summing to 25 s.", "Together these used 6.6 vCPU-minutes."]}}